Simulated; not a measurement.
{"formula": "KPb2LaBr8", "space_group": "P2/m", "property": "Bader charges", "method": {"name": "r²SCAN+rVV10, with Bader's analysis of the density", "program": "our DFT code", "known_error": "In our tests on over 100 crystals, our DFT code's and VASP's mean charges of an element differed by 0.01 e in the median, and by about 0.3 e at most, in perchlorates, where our DFT code's match a calculation with all the electrons."}, "notes": ["Sites are numbered by element in the order of the structure's list, and are given only where an element's atoms differ by 0.05 e or more.", "A Bader charge is not an oxidation state: in a salt it's usually smaller, and in an alloy it also counts how the atoms share the space.", "Our own script averages the atoms' charges, and gives any maximum of the density on a bond between two like atoms of a non-metal or metalloid to those atoms.", "The values leave out spin–orbit coupling.", "The remaining notes are on the crystal's structure and ground state.", "Without spin–orbit coupling, the gap in r²SCAN+rVV10 of a halide of Tl or Pb is typically about 10% too narrow.", "With spin–orbit coupling a gap in r²SCAN+rVV10 is usually too narrow, so it needn't be nearer the real one than the gap without."], "values": {"mean_charges_e": {"K": 0.84, "Pb": 1.24, "La": 2.03, "Br": -0.67}, "charges_of_unlike_sites_e": {"Br1": -0.63, "Br2": -0.67, "Br3": -0.68}, "mean_basin_volumes_Å3": {"K": 21.3, "Pb": 25.9, "La": 21.9, "Br": 42.6}}, "structure": {"cell": {"a": 6.838, "b": 9.137, "c": 7.143, "beta": 90.54}, "sites": [["K", "1a", 0, 0, 0], ["Pb", "2l", 0.5, 0.2439, 0.5], ["La", "1b", 0, 0.5, 0], ["Br", "2m", 0.2556, 0, 0.63], ["Br", "2n", 0.2381, 0.5, 0.6545], ["Br", "4o", 0.2573, 0.269, 0.1458]], "relaxed_in": "r²SCAN+rVV10", "starting_structure": "a calculated one from the Alexandria database"}, "ground_state": {"method": "r²SCAN+rVV10", "program": "our DFT code", "energy_above_hull_meV_per_atom": 80, "magnetic_order": "none"}, "notes_on_the_results": {"notes": ["The basins leave out 2% of the cell, where the density is under 0.001 electrons per bohr³."]}, "run_times": {"this_property": ["Our DFT code, r²SCAN+rVV10 single point with Bader charges (12 atoms, 96 k-points): 18 s on 16 vCPUs (Intel Xeon)."]}}